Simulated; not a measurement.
{"formula": "P2TeO6F2", "space_group": "P-3", "property": "relaxed structure and formation energy", "method": {"name": "r²SCAN+rVV10", "program": "dft", "known_error": "On layered crystals in our tests, it missed measured formation enthalpies by 0.08 eV per atom and volumes by 1.9% on average. Its competing phases and elements may have used one too. Put on one zero, their energies agreed within 0.13 meV per atom in nine of ten, but about one magnetic run in fifty ended in another state."}, "notes": ["The values with spin–orbit coupling rest on a further run, with no atom moved. All the others leave it out.", "The hull is built from a list of measured and predicted phases of these elements, in the same method. Most of those were relaxed by a learned potential and then loosely by DFT, which in a few left the potential's cell as it was.", "Our list of phases has no other structure of this formula, so none was compared.", "The gap in r²SCAN+rVV10 is typically 20 to 30% too narrow, by our tests.", "With spin–orbit coupling a gap in r²SCAN+rVV10 is usually too narrow, so it needn't be nearer the real one than the gap without."], "caution": "Some of these results are doubtful; see the notes after them.", "structure": {"cell": {"a": 5.115, "c": 6.821}, "sites": [["P", "2d", "1/3", "2/3", 0.2451], ["Te", "1a", 0, 0, 0], ["O", "6g", 0.0611, 0.3679, 0.1848], ["F", "2d", "1/3", "2/3", 0.4712]], "relaxed_in": "r²SCAN+rVV10", "before_relaxation": {"source": "a calculated one from the Alexandria database", "space_group": "P-3", "cell": {"a": 5.263, "c": 7.21}, "sites": [["P", "2d", "1/3", "2/3", 0.2309], ["Te", "1a", 0, 0, 0], ["O", "6g", 0.0761, 0.3668, 0.1746], ["F", "2d", "1/3", "2/3", 0.4479]]}}, "values": {"formation_energy_eV_per_atom": -2.096, "energy_above_hull_meV_per_atom": 24, "cohesive_energy_eV_per_atom": 4.68, "band_gap_eV": 4.24, "gap_is_direct": true, "least_direct_gap_eV": 4.24, "density_g_per_cm3": 3.48, "volume_Å3_per_atom": 14.05, "magnetic_order": "none", "formation_energy_with_spin_orbit_eV_per_atom": -2.089, "band_gap_with_spin_orbit_eV": 3.88, "least_direct_gap_with_spin_orbit_eV": 3.88, "dimensions_of_bonding": 2, "is_polar": false, "nearest_neighbours_Å": {"P–O": 1.52, "P–F": 1.54, "Te–O": 2.15}, "neighbours": {"P": "3 O at 1.52 Å and 1 F at 1.54 Å", "Te": "6 O at 2.15 Å [TeO₆ octahedron]", "O": "1 P at 1.52 Å and 1 Te at 2.15 Å (P–O–Te 134°)", "F": "1 P at 1.54 Å"}, "lowest_mixture_of_other_formulas": [{"formula": "P2TeO7", "space_group": "P-1", "share_of_atoms": 0.455, "formation_energy_eV_per_atom": -1.952, "structure_is_from": "our own calculations"}, {"formula": "PTeO4F", "space_group": "P4/n", "share_of_atoms": 0.318, "formation_energy_eV_per_atom": -1.967, "structure_is_from": "our own calculations"}, {"formula": "POF3", "space_group": "P-3m1", "share_of_atoms": 0.227, "formation_energy_eV_per_atom": -2.673, "structure_is_from": "Alexandria"}], "energy_above_that_mixture_meV_per_atom": 24}, "notes_on_the_results": {"notes": ["A learned potential took the relaxation's first steps, and DFT finished it. Its relaxation looked for no distortion of lower symmetry, except any that an order of spins or orbitals brings. A separate calculation of its harmonic phonons, in the same method, gave an imaginary mode. That may mean that the crystal would distort at 0 K. These values are for the structure as given.", "Through its 3 O and 1 F, P shares corners with 3 Te. Through its 6 O, Te shares corners with 6 P.", "The strongest bonds, judged by their lengths, form layers, and the shortest contact between those is F–F at 2.98 Å.", "The formation energy is relative to black P (measured enthalpies usually start from red P or else from white P, which lies higher), trigonal Te, O₂ molecules and F₂ molecules.", "No moments survive from a start with parallel spins.", "The band gap is direct, at A."]}, "run_times": {"relaxation_and_ground_state": ["The learned potential PET-MAD, first guess at the structure, which DFT may not use (11 atoms): 12 s on 4 vCPUs (Intel Xeon).", "r²SCAN+rVV10 single point, 2 runs (11 atoms): 6 s (48 k-points) and 9 s (72 k-points, spin-polarised) on 4 vCPUs (AMD EPYC).", "r²SCAN+rVV10 relaxation, 2 runs (11 atoms): 6 s (288 k-points, 2 steps) and 7 s (72 k-points, 9 steps) on 16 vCPUs (AMD EPYC).", "r²SCAN+rVV10 single point with band energies, 2 runs (11 atoms, 72 k-points): 6 s (bands at 4 k-points) and 8 s (bands at 68 k-points) on 4 vCPUs.", "r²SCAN+rVV10+SOC single point with band energies, 2 runs (11 atoms, 48 k-points): 5 s (with a search for the band edges over many further k-points) and 6 s (bands at 8 k-points) on 16 vCPUs.", "Together these used 9.1 vCPU-minutes."]}}